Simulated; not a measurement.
{"formula": "InCr2S4", "space_group": "Fd-3m", "property": "magnetic ground state among collinear orders", "method": {"name": "r²SCAN", "program": "dft", "known_error": "On metals of V to Ni other than oxides and halides in our tests, it told rightly whether a magnet has a net moment or is an antiferromagnet in 82 of 96, made strong magnets' net moments 14% too large on average, and gave moments to 13 of 22 that have no magnetic order. Its competing phases and elements may have used any of our builds. Put on one zero, their energies agreed within 0.13 meV per atom in nine of ten, but about one magnetic run in fifty ended in another state."}, "notes": ["The moments are spins alone, and a site's is that within a sphere whose radius is about 0.4 of its atom's shortest bond.", "The polarisation is averaged over about 0.1 eV.", "Moments that are too large can reverse the polarisation's sign, as they do in iron.", "In our tests r²SCAN made most magnetic metals' net moments too large, a few by over half. A weak moment can be several times too large, and even a large one may not be real.", "Without a U, r²SCAN can turn an insulating sulfide or selenide with moments into a metal, as r²SCAN did GaV₄S₈ in our tests, though most such metals had no gap in HSE06 either."], "caution": "Some of these results are doubtful; see the notes after them.", "values": {"magnetic_order": "ferromagnetic", "kind_of_order_is_decided_in_this_method": true, "net_moment_μB_per_formula_unit": 6.8, "magnetisation_T": 0.57, "site_moments_μB": {"In": 0.05, "Cr": 3.09, "S": -0.06}, "spin_polarisation_at_fermi_level_percent": 77, "list_of_orders": [{"order": "parallel spins", "energy_meV_per_magnetic_atom": 0}, {"order": "spins opposed in 1/4 of the Cr–Cr pairs at 3.67 Å and half at 6.36 Å", "energy_meV_per_magnetic_atom": 56}, {"order": "spins opposed in 2/3 of the Cr–Cr pairs at 3.67 Å and 2/3 at 6.36 Å", "energy_meV_per_magnetic_atom": 66}, {"order": "spins opposed in 1/3 of the Cr–Cr pairs at 3.67 Å and 2/3 at 6.36 Å", "energy_meV_per_magnetic_atom": 66}]}, "structure": {"origin_choice": 2, "cell": {"a": 10.384}, "sites": [["In", "8a", 0.125, 0.125, 0.125], ["Cr", "16d", 0.5, 0.5, 0.5], ["S", "32e", 0.2642, 0.2642, 0.2642]], "relaxed_in": "r²SCAN", "starting_structure": "a calculated one from the Alexandria database"}, "ground_state": {"method": "r²SCAN", "program": "dft", "energy_above_hull_meV_per_atom": 22}, "notes_on_the_results": {"notes": ["By their coarse meshes of k-points, the list's energies can be several meV off.", "This is the lowest state found from five collinear starts. The list's distances and energies, per Cr, are from rougher runs with fewer k-points, on the structure relaxed from parallel spins. With the two compared states relaxed and with the full k-points, the best other state lies 50 meV per Cr higher. The list leaves out further states, from +104 up."]}}